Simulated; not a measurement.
{"material": "Cu₃Au(111) on PdSi(011) (MnP structure)", "family": "metal films on silicides and a germanide", "design": {"metal": "Cu3Au(111)", "substrate": "PdSi(011)"}, "interface": "Cu₃Au(111) on PdSi(011) (MnP structure)", "metal_structure": "L1₂", "model": "A clean film on a clean face, at 0 K. It is strained to a common cell with at least six of its atoms to a layer, and never to a smaller one or a multiple of that, even where the two lattices match, so it usually meets the face at many different sites. The work of adhesion is the work to part them, or twice the metal's surface energy if that is less. The contact angle follows from it by the Young–Dupré equation.", "method": "r²SCAN+rVV10 with PAW at 450 eV, in the DFT code. The learned potential PET-MAD searched for the face's reconstruction and the film's placing, and DFT relaxed the lowest that it found, with the ceramic's lower half held and the film's outer layers rigid. There is no dipole correction. Each material's crystal and surface energy, and an insulator's band edges, were calculated once beforehand, and aren't among this design's timed runs.", "check_against_measurements": {"summary": "No measurement of wetting was found for these crystals, so the values are unchecked. On insulating oxides and halides, the same method's changes were 0.73 J/m² off, against 0.84 for predicting none.", "properties": {}}, "warnings": ["To fit the cell, the film is strained by over 7% in one direction, far more than a thick film would hold. The work to part is that strained film's, while the metal's surface energy, which sets the contact angle and caps the work of adhesion, is the unstrained one.", "The film is perfectly ordered, and none of its elements is let gather at a face. Its contact angle is only formal."], "work_of_adhesion_J_per_m2": 2.71, "work_to_part_J_per_m2": 2.71, "work_to_part_before_sides_relax_J_per_m2": 2.91, "work_to_part_by_PET_MAD_J_per_m2": 2.1, "given_back_as_sides_relax_J_per_m2": {"film": 0.14, "ceramic": 0.05}, "contact_angle_degrees": 48, "metal_surface_energy_J_per_m2": 1.63, "ceramic_surface_energy_mean_of_both_faces_J_per_m2": 1.44, "first_layer_above_highest_ceramic_atom_angstrom": 1.64, "first_layer_to_nearest_ceramic_atom": {"Au–Si": {"least_angstrom": 2.45, "mean_angstrom": 2.78, "film_atoms": 5, "film_atoms_near_the_least": 3, "near_means_within_angstrom": 0.35}, "Au–Pd": {"least_angstrom": 2.79, "mean_angstrom": 2.94, "film_atoms": 5, "film_atoms_near_the_least": 5, "near_means_within_angstrom": 0.35}, "Cu–Si": {"least_angstrom": 2.26, "mean_angstrom": 2.49, "film_atoms": 15, "film_atoms_near_the_least": 13, "near_means_within_angstrom": 0.35}, "Cu–Pd": {"least_angstrom": 2.64, "mean_angstrom": 2.94, "film_atoms": 15, "film_atoms_near_the_least": 10, "near_means_within_angstrom": 0.35}}, "in_the_top_angstrom_of_a_cell_of_the_bare_face": "2 Si and 2 Pd", "area_angstrom2": 117.5, "film_principal_strains": [0.0867, -0.0959], "angle_as_laid_between_film_shortest_in_plane_bond_and_face_shortest_repeat_degrees": 0.0, "k_mesh": [5, 1, 1], "crystals": ["PdSi is indexed in Pnma, with a = 5.577 Å, b = 3.423 Å, c = 6.132 Å, as DFT relaxed it. It started from the Crystallography Open Database's entry 1527349, which PET-MAD relaxed first.", "Cu₃Au is indexed in Pm-3m, with a = 3.716 Å, as DFT relaxed it. It started from the Crystallography Open Database's entry 9013496, which PET-MAD relaxed first."], "structure_relaxed_by_PET_MAD": {"cell_angstrom": [[5.577, 0.0, 0.0], [0.0, 21.068, 0.0], [0.0, 0.0, 26.952]], "elements": ["Si", "Si", "Si", "Si", "Si", "Si", "Pd", "Pd", "Pd", "Pd", "Pd", "Pd", "Pd", "Pd", "Pd", "Pd", "Pd", "Pd", "Si", "Si", "Si", "Si", "Si", "Si", "Si", "Si", "Si", "Si", "Si", "Si", "Pd", "Pd", "Pd", "Pd", "Pd", "Pd", "Pd", "Pd", "Pd", "Pd", "Pd", "Pd", "Si", "Si", "Si", "Si", "Si", "Si", "Si", "Si", "Si", "Si", "Si", "Si", "Pd", "Pd", "Pd", "Pd", "Pd", "Pd", "Pd", "Pd", "Pd", "Pd", "Pd", "Pd", "Si", "Si", "Si", "Si", "Si", "Si", "Cu", "Cu", "Cu", "Cu", "Cu", "Cu", "Cu", "Cu", "Cu", "Cu", "Cu", "Cu", "Cu", "Cu", "Cu", "Au", "Au", "Au", "Au", "Au", "Cu", "Cu", "Cu", "Cu", "Cu", "Cu", "Cu", "Cu", "Cu", "Cu", "Cu", "Cu", "Cu", "Cu", "Cu", "Au", "Au", "Au", "Au", "Au", "Cu", "Cu", "Cu", "Cu", "Cu", "Cu", "Cu", "Cu", "Cu", "Cu", "Cu", "Cu", "Cu", "Cu", "Cu", "Au", "Au", "Au", "Au", "Au", "Cu", "Cu", "Cu", "Cu", "Cu", "Cu", "Cu", "Cu", "Cu", "Cu", "Cu", "Cu", "Cu", "Cu", "Cu", "Au", "Au", "Au", "Au", "Au"], "positions_angstrom": [[4.635, 6.199, 5.5], [4.635, 13.222, 5.5], [4.635, 20.245, 5.5], [3.731, 2.688, 5.5], [3.731, 9.711, 5.5], [3.731, 16.734, 5.5], [5.573, 1.294, 6.296], [5.573, 8.316, 6.296], [5.573, 15.339, 6.296], [2.793, 4.805, 6.297], [2.793, 11.828, 6.297], [2.793, 18.851, 6.297], [5.515, 4.104, 6.508], [5.515, 11.127, 6.508], [5.515, 18.15, 6.508], [2.851, 0.593, 6.507], [2.851, 7.616, 6.507], [2.851, 14.638, 6.507], [0.992, 6.2, 7.184], [0.992, 13.223, 7.184], [0.992, 20.246, 7.184], [1.798, 2.689, 7.184], [1.798, 9.712, 7.184], [1.798, 16.735, 7.184], [4.572, 0.63, 8.362], [4.572, 7.652, 8.362], [4.572, 14.675, 8.362], [3.793, 4.141, 8.362], [3.793, 11.164, 8.362], [3.793, 18.186, 8.362], [0.02, 2.733, 9.105], [0.02, 9.756, 9.105], [0.02, 16.779, 9.105], [2.768, 6.244, 9.105], [2.768, 13.267, 9.105], [2.768, 20.29, 9.105], [5.571, 5.607, 9.444], [5.562, 12.647, 9.448], [5.563, 19.668, 9.443], [2.797, 2.117, 9.42], [2.796, 9.126, 9.406], [2.809, 16.159, 9.474], [0.976, 0.703, 10.218], [0.969, 7.705, 10.206], [1.019, 14.738, 10.231], [1.81, 4.203, 10.276], [1.8, 11.226, 10.19], [1.78, 18.25, 10.245], [4.585, 2.283, 11.33], [4.612, 9.231, 11.311], [4.611, 16.288, 11.373], [3.792, 5.722, 11.328], [3.764, 12.787, 11.342], [3.749, 19.798, 11.356], [0.088, 4.371, 12.1], [0.052, 11.347, 12.043], [0.025, 18.408, 12.092], [2.714, 0.87, 12.008], [2.744, 7.836, 11.95], [2.763, 14.876, 12.174], [-0.053, 0.171, 12.367], [0.001, 7.165, 12.372], [0.011, 14.165, 12.325], [2.84, 3.698, 12.448], [2.818, 10.647, 12.3], [2.805, 17.69, 12.365], [0.909, 2.299, 13.075], [0.967, 9.29, 13.076], [0.953, 16.284, 13.16], [1.976, 5.887, 13.262], [1.858, 12.737, 13.084], [1.828, 19.881, 13.066], [4.782, 24.458, 14.613], [7.885, 20.32, 15.238], [5.337, 37.223, 15.151], [8.553, 33.011, 14.981], [5.875, 29.155, 15.012], [8.733, 26.331, 15.187], [6.247, 22.292, 15.113], [3.873, 39.279, 14.939], [6.993, 35.161, 14.92], [4.574, 31.064, 14.227], [7.346, 24.469, 14.956], [5.025, 20.305, 14.929], [8.316, 37.196, 14.856], [5.948, 32.956, 14.889], [3.58, 28.567, 14.442], [5.77, 26.698, 14.968], [9.03, 22.414, 14.738], [6.619, 39.304, 14.867], [4.247, 35.078, 14.822], [7.783, 30.707, 15.162], [7.116, 26.062, 17.15], [4.676, 21.886, 17.092], [8.036, 38.69, 17.073], [5.655, 34.472, 17.095], [4.235, 29.978, 16.535], [5.507, 28.048, 17.24], [8.754, 23.997, 16.968], [6.425, 19.755, 17.152], [4.092, 36.585, 17.156], [7.284, 32.46, 17.112], [4.334, 26.05, 17.251], [7.639, 21.876, 17.205], [5.332, 38.683, 17.167], [8.565, 34.479, 17.103], [6.516, 30.251, 17.305], [8.199, 28.247, 17.073], [5.917, 23.957, 17.132], [3.719, 19.677, 17.214], [6.937, 36.538, 17.156], [4.505, 32.319, 17.074], [3.9, 27.546, 19.306], [7.246, 23.332, 19.306], [5.016, 40.187, 19.306], [8.362, 35.973, 19.306], [6.131, 31.759, 19.306], [5.574, 25.439, 19.306], [8.92, 21.225, 19.306], [6.689, 38.08, 19.306], [4.458, 33.866, 19.306], [7.804, 29.652, 19.306], [6.689, 27.546, 19.306], [4.458, 23.332, 19.306], [7.804, 40.187, 19.306], [5.574, 35.973, 19.306], [8.92, 31.759, 19.306], [8.362, 25.439, 19.307], [6.131, 21.225, 19.307], [3.9, 38.08, 19.307], [7.247, 33.866, 19.307], [5.016, 29.652, 19.307], [4.272, 24.736, 21.452], [7.618, 20.523, 21.452], [5.388, 37.378, 21.452], [8.734, 33.164, 21.452], [6.503, 28.95, 21.452], [8.176, 26.843, 21.452], [5.945, 22.63, 21.452], [3.715, 39.484, 21.452], [7.061, 35.271, 21.452], [4.83, 31.057, 21.452], [7.061, 24.736, 21.452], [4.83, 20.523, 21.452], [8.176, 37.378, 21.452], [5.945, 33.164, 21.452], [3.715, 28.95, 21.452], [5.388, 26.843, 21.452], [8.734, 22.63, 21.452], [6.503, 39.484, 21.452], [4.272, 35.271, 21.452], [7.618, 31.057, 21.452]]}, "structure_relaxed_by_DFT": {"cell_angstrom": [[5.577, 0.0, 0.0], [0.0, 21.068, 0.0], [0.0, 0.0, 26.952]], "elements": ["Si", "Si", "Si", "Si", "Si", "Si", "Pd", "Pd", "Pd", "Pd", "Pd", "Pd", "Pd", "Pd", "Pd", "Pd", "Pd", "Pd", "Si", "Si", "Si", "Si", "Si", "Si", "Si", "Si", "Si", "Si", "Si", "Si", "Pd", "Pd", "Pd", "Pd", "Pd", "Pd", "Pd", "Pd", "Pd", "Pd", "Pd", "Pd", "Si", "Si", "Si", "Si", "Si", "Si", "Si", "Si", "Si", "Si", "Si", "Si", "Pd", "Pd", "Pd", "Pd", "Pd", "Pd", "Pd", "Pd", "Pd", "Pd", "Pd", "Pd", "Si", "Si", "Si", "Si", "Si", "Si", "Cu", "Cu", "Cu", "Cu", "Cu", "Cu", "Cu", "Cu", "Cu", "Cu", "Cu", "Cu", "Cu", "Cu", "Cu", "Au", "Au", "Au", "Au", "Au", "Cu", "Cu", "Cu", "Cu", "Cu", "Cu", "Cu", "Cu", "Cu", "Cu", "Cu", "Cu", "Cu", "Cu", "Cu", "Au", "Au", "Au", "Au", "Au", "Cu", "Cu", "Cu", "Cu", "Cu", "Cu", "Cu", "Cu", "Cu", "Cu", "Cu", "Cu", "Cu", "Cu", "Cu", "Au", "Au", "Au", "Au", "Au", "Cu", "Cu", "Cu", "Cu", "Cu", "Cu", "Cu", "Cu", "Cu", "Cu", "Cu", "Cu", "Cu", "Cu", "Cu", "Au", "Au", "Au", "Au", "Au"], "positions_angstrom": [[4.635, 6.199, 5.5], [4.635, 13.222, 5.5], [4.635, 20.245, 5.5], [3.731, 2.688, 5.5], [3.731, 9.711, 5.5], [3.731, 16.734, 5.5], [5.573, 1.294, 6.296], [5.573, 8.316, 6.296], [5.573, 15.339, 6.296], [2.793, 4.805, 6.297], [2.793, 11.828, 6.297], [2.793, 18.851, 6.297], [5.515, 4.104, 6.508], [5.515, 11.127, 6.508], [5.515, 18.15, 6.508], [2.851, 0.593, 6.507], [2.851, 7.616, 6.507], [2.851, 14.638, 6.507], [0.992, 6.2, 7.184], [0.992, 13.223, 7.184], [0.992, 20.246, 7.184], [1.798, 2.689, 7.184], [1.798, 9.712, 7.184], [1.798, 16.735, 7.184], [4.572, 0.63, 8.362], [4.572, 7.652, 8.362], [4.572, 14.675, 8.362], [3.793, 4.141, 8.362], [3.793, 11.164, 8.362], [3.793, 18.186, 8.362], [0.02, 2.733, 9.105], [0.02, 9.756, 9.105], [0.02, 16.779, 9.105], [2.768, 6.244, 9.105], [2.768, 13.267, 9.105], [2.768, 20.29, 9.105], [5.566, 5.618, 9.43], [5.556, 12.653, 9.43], [5.556, 19.671, 9.423], [2.803, 2.13, 9.419], [2.804, 9.138, 9.398], [2.815, 16.16, 9.438], [0.994, 0.699, 10.222], [0.985, 7.711, 10.21], [1.033, 14.736, 10.234], [1.792, 4.208, 10.274], [1.789, 11.228, 10.197], [1.771, 18.247, 10.248], [4.576, 2.306, 11.346], [4.601, 9.258, 11.333], [4.594, 16.304, 11.383], [3.804, 5.756, 11.337], [3.78, 12.802, 11.352], [3.757, 19.814, 11.373], [0.087, 4.388, 12.121], [0.052, 11.368, 12.061], [0.025, 18.418, 12.106], [2.71, 0.888, 12.054], [2.738, 7.86, 11.978], [2.766, 14.887, 12.171], [-0.075, 0.199, 12.356], [-0.009, 7.188, 12.364], [0.007, 14.196, 12.331], [2.854, 3.725, 12.427], [2.828, 10.681, 12.307], [2.818, 17.72, 12.382], [0.923, 2.32, 13.058], [0.969, 9.309, 13.073], [0.968, 16.296, 13.128], [1.968, 5.898, 13.243], [1.851, 12.761, 13.085], [1.791, 19.897, 13.041], [4.793, 24.447, 14.596], [7.902, 20.301, 15.196], [5.375, 37.203, 15.112], [8.592, 32.998, 14.948], [5.885, 29.159, 15.012], [8.753, 26.327, 15.138], [6.259, 22.282, 15.082], [3.894, 39.242, 14.966], [7.028, 35.108, 14.972], [4.575, 31.049, 14.211], [7.382, 24.454, 14.944], [5.019, 20.295, 14.893], [8.313, 37.178, 14.849], [5.951, 32.937, 14.879], [3.612, 28.563, 14.438], [5.782, 26.695, 14.949], [9.054, 22.405, 14.772], [6.63, 39.304, 14.84], [4.267, 35.071, 14.784], [7.806, 30.694, 15.15], [7.105, 26.059, 17.114], [4.702, 21.871, 17.09], [7.996, 38.708, 17.064], [5.633, 34.487, 17.073], [4.225, 29.978, 16.554], [5.487, 28.045, 17.205], [8.75, 23.986, 16.984], [6.414, 19.769, 17.1], [4.074, 36.611, 17.095], [7.293, 32.476, 17.07], [4.335, 26.039, 17.196], [7.644, 21.871, 17.156], [5.338, 38.69, 17.121], [8.578, 34.487, 17.065], [6.511, 30.266, 17.268], [8.168, 28.244, 16.997], [5.92, 23.955, 17.077], [3.71, 19.678, 17.168], [6.937, 36.54, 17.132], [4.514, 32.321, 17.034], [3.886, 27.551, 19.245], [7.232, 23.338, 19.245], [5.001, 40.192, 19.245], [8.347, 35.978, 19.245], [6.117, 31.765, 19.245], [5.559, 25.444, 19.245], [8.905, 21.231, 19.245], [6.674, 38.085, 19.245], [4.444, 33.872, 19.245], [7.79, 29.658, 19.245], [6.674, 27.551, 19.245], [4.444, 23.338, 19.245], [7.79, 40.192, 19.245], [5.559, 35.978, 19.245], [8.905, 31.765, 19.245], [8.347, 25.444, 19.245], [6.117, 21.231, 19.245], [3.886, 38.085, 19.245], [7.232, 33.872, 19.245], [5.001, 29.658, 19.245], [4.258, 24.742, 21.39], [7.604, 20.528, 21.39], [5.373, 37.383, 21.39], [8.719, 33.169, 21.39], [6.488, 28.956, 21.39], [8.162, 26.849, 21.39], [5.931, 22.635, 21.39], [3.7, 39.49, 21.39], [7.046, 35.276, 21.39], [4.815, 31.062, 21.39], [7.046, 24.742, 21.39], [4.815, 20.528, 21.39], [8.161, 37.383, 21.39], [5.931, 33.169, 21.39], [3.7, 28.956, 21.39], [5.373, 26.849, 21.39], [8.719, 22.635, 21.39], [6.488, 39.49, 21.39], [4.258, 35.276, 21.39], [7.604, 31.062, 21.39]]}, "run_times": ["search of a film's placings with PET-MAD (152 atoms): 145 s on 16 vCPUs (AMD EPYC).", "r²SCAN+rVV10 relaxation of a slab, 5 runs (72 to 152 atoms): 48 to 1,093 s each on 16 vCPUs (AMD EPYC, Intel Xeon)."]}